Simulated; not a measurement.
{"formula": "Zn2Ge2AsP3", "space_group": "C2", "property": "point defect", "of": {"defect": "Fe on Zn's site"}, "method": {"name": "HSE06 supercell at one k-point, with the atoms held where r²SCAN left them after a search in PBEsol, and corrected for its size", "program": "VASP 6.6.1, with our DFT code for the band gap and the permittivities, and pydefect 0.10.1 for the correction", "known_error": "Twelve levels of V to Ni in five semiconductors, none an oxide or halide, lay 0.2 eV too near the valence band on average and up to 0.75."}, "notes": ["Charges from +2 to −4 were calculated, in a supercell of 48 atoms whose images lie 10.2 Å apart. There, at one mean-value k-point, away from Γ, VASP relaxed 37 defect structures with PBEsol, and then, with r²SCAN, the best at each charge that the defect held. A relaxation stops, often at its first step in the second functional, once it is predicted to gain under 4 meV more in the first or 8 meV in the second, and that gain is counted. One that runs out of steps may have up to 50 meV left. The size correction (after Kumagai and Oba) uses a static permittivity of 12.6 to 13.0 by axis.", "VASP then ran HSE06 on five of the defect's structures and on the perfect cell, with the atoms held. Those are the states that were stable in r²SCAN or might become so, with any other spin that lay lowest in PBEsol but that neither of the two could hold, and the hybrid hasn't tested any other charge. The valence-band top is the perfect cell's highest level, moved by r²SCAN's step from its k-point to the true top, and the gap of 1.8 eV is HSE06's by our DFT code.", "Where Fe has a partly filled d or f shell, its levels are less sure, since its structures and spins come from semilocal functionals, and a hybrid too can misplace such a shell.", "An electron that might trap itself beside it wasn't sought. Only the nearest neighbours are listed, so longer bonds may be left out.", "The remaining notes are on the crystal's structure and ground state.", "The gap in r²SCAN is typically 20 to 30% too narrow, by our tests."], "structure": {"cell": {"a": 12.142, "b": 5.493, "c": 5.511, "beta": 116.76}, "sites": [["Zn", "4c", 0.1291, 0, 0.8699], ["Ge", "4c", 0.1263, 0.5134, 0.381], ["As", "2a", 0, 0.2564, 0], ["P", "2b", 0, 0.7553, 0.5], ["P", "4c", 0.2501, 0.2594, 0.7441]], "relaxed_in": "r²SCAN", "starting_structure": "a calculated one from the Open Quantum Materials Database"}, "values": {"host_band_gap_eV": 1.8, "stable_charges": [0, -1], "transition_levels": [{"charges": "0/-1", "above_valence_band_eV": 1.3, "below_conduction_band_eV": 0.5}]}, "ground_state": {"method": "r²SCAN", "program": "our DFT code", "energy_above_hull_meV_per_atom": 4, "magnetic_order": "none"}, "notes_on_the_results": {"notes": ["As the Fermi level rises through the gap, the defect's charge goes from 0 to −1. (0/−1) lies 1.30 eV above the valence-band top and 0.50 eV below the conduction-band bottom. No positive state was found to be stable in the gap (though the crossing (+1/0) lies only 0.10 eV inside the valence band).", "Counting from the valence-band top, the study from r²SCAN's energies, in the same gap, has (+1/0) at 0.16 eV; (0/−1) at 0.94 eV.", "At a charge of 0, with four unpaired electrons and 94% of the atoms' spin on one Fe, it has 3 P at 2.31 Å and 1 As at 2.41 Å, where Zn had 3 P at 2.36 Å and 1 As at 2.44 Å. At a charge of −1, with three unpaired electrons and 94% of the atoms' spin on one Fe, it has 3 P at 2.25 Å and 1 As at 2.36 Å, where Zn had 3 P at 2.36 Å and 1 As at 2.44 Å."]}, "run_times": {"this_property": ["Our DFT code, r²SCAN single point (8 atoms, 60 k-points): 5 s on 4 vCPUs (AMD EPYC 9R45).", "Our DFT code, HSE06 single point with band energies (8 atoms, 5×5×5 k-mesh, bands at 4 k-points): 97 s on 16 vCPUs (AMD EPYC).", "Our DFT code, r²SCAN single point with band energies (8 atoms, 128 k-points, bands at 4 k-points): 7 s on 4 vCPUs (AMD EPYC 9R45).", "Our DFT code, r²SCAN DFPT Γ-point phonons, permittivity and Born charges with their ground state (8 atoms, 96 k-points, 384-point k-mesh for the density and further k-points of its own for the field's response): 97 s on 16 vCPUs (AMD EPYC).", "pydefect, finite-size charge corrections, 45 runs: 1 to 3 s each on 4 vCPUs (AMD EPYC), summing to 97 s.", "Its runs, timed or not, include those on the perfect crystal, and the semilocal search for the defect's structures."]}}